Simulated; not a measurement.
{"material": "amorphous Si₀.₇Ba₀.₃O₁.₀₃N₀.₄₄ on monolayer MoSe₂", "family": "amorphous insulators on monolayer channels", "design": {"channel": "MoSe2", "host": "Si", "guest": "Ba", "share": 0.3, "nitrogen": 0.3}, "what": "one periodic stack of amorphous Si₀.₇Ba₀.₃O₁.₀₃N₀.₄₄ and monolayer MoSe₂, with two interfaces", "formula": "Ba16Mo12H8N24O58Se24Si37", "method": "A stack is periodic, with one perfect trigonal prismatic sheet of 12 formula units between the two faces of a film of the insulator. The film was melted and quenched alone by the learned potential PET-MAD, with every mass set to 25 u, and four hydrogens on each face, which extra anions balance (two H₂O in an oxide). Restraints kept it within 21 Å, the anions apart, and each hydrogen on an anion near its face. That potential, with D3's dispersion, laid the sheet on the film and set the stack's height. Then r²SCAN+rVV10 relaxed its atoms for up to about eight steps at Γ, and r²SCAN at one other k-point lined up the sheet and the film's middle by the potentials at their atoms. The insulator's edges are medians over 6 cells of the glass alone, which PET-MAD quenched and r²SCAN relaxed. They are from PBE0 with 1/ε∞ of exact exchange, in one snapshot of PET-MAD's zero-point and 300 K vibrations. The sheet is cut from the 2H crystal, as r²SCAN+rVV10 relaxes that. Its edges are the free sheet's in HSE06, each moved as spin–orbit coupling moves r²SCAN's. The code is our DFT code, but for the crystal, the spin–orbit shifts and the glass's ε∞, which are VASP's.", "check_against_measurements": {"summary": "This method failed its check, against 20 barriers for holes by photoemission on MoS₂ and WS₂ of one or more layers. A change of insulator was 1.31 eV off (root mean square), where 0.5 was allowed and predicting no change gives 1.28. The values were 1.0 eV off, and the worst, one each of TiO₂ and ZnO, 2.5 eV. Three changes of channel on silica were 0.95 eV off, against 0.57. Six conduction edges by internal photoemission were from 0.4 eV too low to 1.4 eV too high. These figures are from before hydrogen was tethered to the anions in the melt. The channel's gap, which the barrier for electrons subtracts, is unchecked, as are the density, the permittivity and the bonds.", "properties": {}}, "caveats": ["The barriers rest on the dipoles of the film's faces, which the potential and the assumed amount of hydrogen set, and the standard errors leave that out. The potential feels no long-range field, and nothing keeps a film unpolarised. So a stack's barriers are for the film's middle, between faces whose own can differ by 2 eV. An insulator that is grown on a sheet may meet it quite differently, and its screening of the sheet's gap isn't included.", "A stack has a gap if r²SCAN gives it over 0.3 eV at its one k-point. The others are averaged in, and the mean is unsound if they are the majority.", "By our own rule, a cell is partly crystallised if its cations' strongest Bragg peak is over half a perfect crystal's. Glassy ones have 0.15 to 0.4 of it, and some lie between.", "The hybrid's gaps of these glasses can miss those of real films by about 2 eV either way. Silica's is 9.9 eV against a measured 8.9 (Afanas'ev and Stesmans, 2000).", "The quick quench leaves defects in some films, such as molecules of water, or silicon with under four anions."], "this_stack": {"electron_barrier_ev": 2.785, "hole_barrier_ev": 0.929, "r2scan_gap_at_one_k_point_ev": 1.059}, "mean_of_all_stacks": {"electron_barrier_ev": 2.381, "hole_barrier_ev": 1.336, "percent_with_a_gap": 68.75}, "partly_crystallised": false, "strongest_bragg_peak_of_the_cations": 0.138, "closest_pair_across_without_hydrogen": {"atoms": "Se–N", "angstrom": 2.99}, "hydrogens_on_no_anion": 0, "oxygens_with_two_or_more_hydrogens": 1, "silicons_with_under_four_anions": 1, "quench_ps": 14.1, "structure_from_learned_potential": {"lattice_angstrom": [[11.46, 0.0, 0.0], [-5.73, 9.924, 0.0], [0.0, 0.0, 27.797]], "sites_fractional": [["Mo", 0.1643, 0.66, 0.058], ["Se", 0.8309, 0.3276, 0.9978], ["Se", 0.8294, 0.3254, 0.1175], ["Mo", 0.3287, 0.9909, 0.0557], ["Se", 0.9969, 0.6591, 0.9986], ["Se", 0.9978, 0.6606, 0.1178], ["Mo", 0.1649, 0.1589, 0.0572], ["Se", 0.8302, 0.8258, 0.9985], ["Se", 0.8311, 0.8269, 0.1174], ["Mo", 0.3299, 0.492, 0.0581], ["Se", 0.9964, 0.1597, 0.9984], ["Se", 0.9986, 0.1603, 0.1161], ["Mo", 0.4965, 0.8261, 0.0576], ["Se", 0.1637, 0.4929, 0.9984], ["Se", 0.1632, 0.4928, 0.1172], ["Mo", 0.4971, 0.3277, 0.0574], ["Se", 0.1614, 0.992, 0.997], ["Se", 0.1656, 0.9933, 0.1166], ["Mo", 0.664, 0.6599, 0.058], ["Se", 0.3305, 0.3268, 0.9977], ["Se", 0.3301, 0.3248, 0.1173], ["Mo", 0.8291, 0.9919, 0.0576], ["Se", 0.4962, 0.6581, 0.9989], ["Se", 0.4966, 0.6595, 0.1173], ["Mo", 0.6652, 0.1603, 0.0571], ["Se", 0.3303, 0.8238, 0.9973], ["Se", 0.3304, 0.828, 0.1166], ["Mo", 0.8307, 0.4926, 0.0582], ["Se", 0.5001, 0.1631, 0.9984], ["Se", 0.4932, 0.1561, 0.114], ["Mo", 0.9977, 0.8266, 0.0579], ["Se", 0.6651, 0.4941, 0.9983], ["Se", 0.6635, 0.4925, 0.1172], ["Mo", 0.9961, 0.3271, 0.0577], ["Se", 0.6637, 0.9924, 0.9977], ["Se", 0.662, 0.9931, 0.1167], ["O", 0.8548, 0.9673, 0.5883], ["O", 0.3338, 0.813, 0.8396], ["Ba", 0.2198, 0.332, 0.7996], ["Ba", 0.6224, 0.6375, 0.7386], ["Si", 0.3517, 0.6295, 0.7078], ["Si", 0.2088, 0.1904, 0.3991], ["O", 0.918, 0.5735, 0.4337], ["N", 0.9553, 0.0371, 0.7587], ["O", 0.0623, 0.6166, 0.5451], ["O", 0.5817, 0.3111, 0.8577], ["Si", 0.7263, 0.7908, 0.3067], ["Ba", 0.0448, 0.2044, 0.6337], ["Si", 0.9071, 0.8944, 0.7875], ["O", 0.0445, 0.089, 0.388], ["Ba", 0.844, 0.0332, 0.2251], ["Si", 0.3536, 0.3729, 0.6826], ["O", 0.4708, 0.0695, 0.8142], ["O", 0.3979, 0.6123, 0.5654], ["O", 0.2831, 0.5531, 0.84], ["O", 0.788, 0.1332, 0.7183], ["O", 0.7109, 0.6534, 0.3342], ["O", 0.4935, 0.2884, 0.4898], ["O", 0.7404, 0.4591, 0.2637], ["O", 0.2323, 0.6161, 0.6718], ["N", 0.565, 0.2463, 0.2169], ["Ba", 0.6752, 0.9323, 0.429], ["O", 0.7151, 0.7081, 0.4257], ["Si", 0.8686, 0.3092, 0.3285], ["N", 0.5153, 0.1771, 0.4107], ["N", 0.7692, 0.2342, 0.2799], ["Si", 0.4206, 0.2793, 0.541], ["O", 0.7309, 0.3326, 0.4676], ["Si", 0.8678, 0.1211, 0.7683], ["Si", 0.4225, 0.6851, 0.5125], ["Ba", 0.6015, 0.8763, 0.6036], ["O", 0.7365, 0.0283, 0.804], ["O", 0.003, 0.9409, 0.5131], ["Si", 0.5685, 0.2076, 0.4703], ["Si", 0.157, 0.5576, 0.3457], ["O", 0.3003, 0.208, 0.3508], ["O", 0.3044, 0.6801, 0.7577], ["O", 0.8286, 0.7235, 0.5691], ["O", 0.44, 0.8081, 0.3652], ["Si", 0.3679, 0.9203, 0.4898], ["O", 0.2655, 0.0951, 0.2676], ["O", 0.5738, 0.3817, 0.7698], ["N", 0.308, 0.3861, 0.6274], ["O", 0.0396, 0.1132, 0.2943], ["O", 0.5597, 0.738, 0.3003], ["O", 0.1557, 0.3847, 0.5542], ["N", 0.8044, 0.9294, 0.3408], ["O", 0.2949, 0.5913, 0.3128], ["Si", 0.202, 0.753, 0.5502], ["Ba", 0.8573, 0.5132, 0.6084], ["N", 0.7563, 0.8154, 0.8134], ["Ba", 0.9935, 0.496, 0.7499], ["O", 0.8811, 0.3063, 0.6445], ["Si", 0.6662, 0.2948, 0.2682], ["Si", 0.3548, 0.0515, 0.4067], ["O", 0.6127, 0.5513, 0.8414], ["O", 0.9093, 0.1995, 0.3539], ["Ba", 0.6533, 0.5829, 0.5058], ["Si", 0.6021, 0.2982, 0.3676], ["Si", 0.354, 0.6934, 0.8147], ["Ba", 0.9904, 0.8238, 0.4034], ["O", 0.0793, 0.9458, 0.5926], ["Si", 0.9327, 0.6746, 0.8283], ["O", 0.5142, 0.391, 0.6836], ["O", 0.0701, 0.6646, 0.8375], ["Si", 0.7495, 0.2112, 0.6753], ["O", 0.237, 0.0784, 0.4288], ["Si", 0.6567, 0.4405, 0.8213], ["N", 0.5213, 0.0578, 0.4962], ["O", 0.9681, 0.2744, 0.7834], ["Si", 0.562, 0.3063, 0.7185], ["O", 0.2476, 0.7896, 0.6065], ["N", 0.4681, 0.578, 0.3801], ["N", 0.6417, 0.4508, 0.3983], ["Si", 0.4415, 0.6771, 0.3395], ["O", 0.5791, 0.9557, 0.8722], ["N", 0.8611, 0.6999, 0.8805], ["Si", 0.1522, 0.9904, 0.5382], ["O", 0.4015, 0.4099, 0.5368], ["O", 0.0343, 0.9806, 0.2181], ["Si", 0.1892, 0.7327, 0.662], ["O", 0.4986, 0.7506, 0.6895], ["O", 0.459, 0.1499, 0.7178], ["Si", 0.3189, 0.8464, 0.3705], ["O", 0.1804, 0.7153, 0.3515], ["Si", 0.3581, 0.1333, 0.3152], ["N", 0.3227, 0.8979, 0.4292], ["Si", 0.9453, 0.081, 0.3428], ["N", 0.8174, 0.5231, 0.8057], ["Si", 0.3069, 0.4439, 0.574], ["O", 0.3639, 0.5728, 0.4698], ["O", 0.319, 0.1881, 0.8297], ["Ba", 0.5147, 0.9586, 0.7376], ["Si", 0.9217, 0.884, 0.5685], ["N", 0.0123, 0.461, 0.321], ["Ba", 0.3768, 0.077, 0.6306], ["N", 0.3331, 0.9931, 0.3477], ["Si", 0.7861, 0.4402, 0.419], ["N", 0.5293, 0.2517, 0.3116], ["N", 0.2463, 0.33, 0.4257], ["O", 0.7634, 0.7803, 0.2521], ["Ba", 0.9681, 0.657, 0.2695], ["O", 0.5197, 0.7745, 0.8054], ["N", 0.3992, 0.0509, 0.8944], ["O", 0.5185, 0.2862, 0.5821], ["O", 0.3126, 0.4833, 0.227], ["O", 0.0284, 0.6523, 0.6674], ["Ba", 0.2154, 0.0189, 0.754], ["O", 0.0484, 0.8867, 0.3082], ["Si", 0.0945, 0.0107, 0.2708], ["Si", 0.438, 0.1705, 0.8498], ["O", 0.2478, 0.2236, 0.7029], ["Si", 0.4456, 0.9604, 0.8591], ["N", 0.3377, 0.77, 0.5158], ["N", 0.7687, 0.3349, 0.3716], ["O", 0.6209, 0.0887, 0.6491], ["O", 0.2708, 0.8669, 0.6936], ["O", 0.266, 0.1476, 0.5427], ["O", 0.5817, 0.783, 0.5058], ["Si", 0.6314, 0.5926, 0.3859], ["N", 0.9862, 0.8075, 0.7887], ["Ba", 0.5628, 0.5125, 0.24], ["N", 0.2276, 0.9024, 0.5229], ["Ba", 0.0577, 0.4428, 0.4852], ["N", 0.3608, 0.4922, 0.7219], ["Si", 0.6547, 0.8854, 0.839], ["O", 0.7096, 0.3236, 0.7008], ["N", 0.6642, 0.7964, 0.8906], ["Si", 0.7203, 0.7047, 0.8615], ["Si", 0.3245, 0.4916, 0.4179], ["O", 0.2104, 0.534, 0.3984], ["H", 0.4791, 0.1555, 0.2165], ["H", 0.2538, 0.4749, 0.2008], ["H", 0.2824, 0.5112, 0.2554], ["H", 0.6172, 0.2536, 0.1867], ["H", 0.6052, 0.7782, 0.9197], ["H", 0.0731, 0.6112, 0.8635], ["H", 0.9238, 0.7825, 0.9002], ["H", 0.3573, 0.0376, 0.9269]]}, "structure_after_r2scan": {"lattice_angstrom": [[11.46, 0.0, 0.0], [-5.73, 9.924, 0.0], [0.0, 0.0, 27.797]], "sites_fractional": [["Mo", 0.1532, 0.6833, 0.0568], ["Se", 0.8198, 0.3517, 0.9959], ["Se", 0.8179, 0.3499, 0.1161], ["Mo", 0.3189, 0.0164, 0.0542], ["Se", 0.9868, 0.6837, 0.9971], ["Se", 0.9863, 0.6838, 0.1166], ["Mo", 0.1536, 0.1826, 0.056], ["Se", 0.8202, 0.8508, 0.9968], ["Se", 0.8201, 0.8505, 0.1166], ["Mo", 0.3179, 0.5157, 0.0568], ["Se", 0.9854, 0.1833, 0.9967], ["Se", 0.9878, 0.1844, 0.1156], ["Mo", 0.4861, 0.8504, 0.0564], ["Se", 0.1523, 0.5167, 0.9966], ["Se", 0.1516, 0.5162, 0.1164], ["Mo", 0.4862, 0.352, 0.0557], ["Se", 0.1509, 0.0161, 0.9953], ["Se", 0.1557, 0.0173, 0.1157], ["Mo", 0.6533, 0.6845, 0.0565], ["Se", 0.3189, 0.3508, 0.9961], ["Se", 0.3195, 0.349, 0.116], ["Mo", 0.8188, 0.0164, 0.0565], ["Se", 0.4845, 0.6823, 0.9975], ["Se", 0.4854, 0.6831, 0.1166], ["Mo", 0.653, 0.1844, 0.0554], ["Se", 0.3193, 0.8473, 0.996], ["Se", 0.3198, 0.8526, 0.1157], ["Mo", 0.8192, 0.5171, 0.0565], ["Se", 0.4877, 0.1871, 0.9955], ["Se", 0.4827, 0.1823, 0.1133], ["Mo", 0.987, 0.8513, 0.0568], ["Se", 0.654, 0.5189, 0.9961], ["Se", 0.6523, 0.517, 0.1161], ["Mo", 0.9852, 0.3507, 0.0563], ["Se", 0.6528, 0.0164, 0.9961], ["Se", 0.6519, 0.0181, 0.1159], ["O", 0.8613, 0.9599, 0.5923], ["O", 0.3436, 0.8142, 0.8366], ["Ba", 0.2279, 0.3273, 0.8007], ["Ba", 0.6286, 0.6301, 0.7402], ["Si", 0.3583, 0.6228, 0.7078], ["Si", 0.2092, 0.1901, 0.3993], ["O", 0.9169, 0.5754, 0.4322], ["N", 0.9611, 0.0273, 0.7591], ["O", 0.0681, 0.6116, 0.5433], ["O", 0.5877, 0.3076, 0.8604], ["Si", 0.7273, 0.7913, 0.3062], ["Ba", 0.0554, 0.1992, 0.6354], ["Si", 0.9152, 0.887, 0.7891], ["O", 0.0453, 0.0867, 0.3881], ["Ba", 0.8392, 0.039, 0.2272], ["Si", 0.3609, 0.3682, 0.6833], ["O", 0.49, 0.0726, 0.8153], ["O", 0.3961, 0.6078, 0.5658], ["O", 0.2908, 0.5517, 0.8414], ["O", 0.7934, 0.124, 0.7193], ["O", 0.712, 0.6527, 0.3333], ["O", 0.4956, 0.2848, 0.49], ["O", 0.7302, 0.4422, 0.2559], ["O", 0.2394, 0.6096, 0.6715], ["N", 0.5638, 0.2017, 0.2164], ["Ba", 0.6636, 0.9203, 0.4277], ["O", 0.717, 0.7087, 0.4252], ["Si", 0.8691, 0.3062, 0.3296], ["N", 0.5152, 0.1763, 0.4095], ["N", 0.7708, 0.228, 0.2813], ["Si", 0.4266, 0.278, 0.542], ["O", 0.7327, 0.3318, 0.4658], ["Si", 0.8746, 0.1126, 0.7688], ["Si", 0.4266, 0.6817, 0.5131], ["Ba", 0.6072, 0.8663, 0.6048], ["O", 0.7439, 0.0214, 0.805], ["O", 0.0089, 0.9408, 0.5156], ["Si", 0.571, 0.206, 0.4689], ["Si", 0.1576, 0.5562, 0.3456], ["O", 0.3006, 0.2092, 0.3507], ["O", 0.3095, 0.6734, 0.7575], ["O", 0.8354, 0.7179, 0.5701], ["O", 0.4389, 0.8085, 0.3631], ["Si", 0.3712, 0.9182, 0.4889], ["O", 0.2605, 0.0955, 0.2674], ["O", 0.5809, 0.3711, 0.7712], ["N", 0.3171, 0.3849, 0.6284], ["O", 0.0379, 0.1153, 0.295], ["O", 0.56, 0.7373, 0.2994], ["O", 0.1582, 0.3759, 0.5552], ["N", 0.8028, 0.9295, 0.3404], ["O", 0.2945, 0.5903, 0.3119], ["Si", 0.2073, 0.7487, 0.5492], ["Ba", 0.868, 0.5048, 0.6064], ["N", 0.7652, 0.8108, 0.8156], ["Ba", 0.9969, 0.4872, 0.7485], ["O", 0.8914, 0.302, 0.647], ["Si", 0.6616, 0.28, 0.2669], ["Si", 0.3545, 0.0507, 0.4061], ["O", 0.6192, 0.5446, 0.8403], ["O", 0.9091, 0.1988, 0.3569], ["Ba", 0.6598, 0.5796, 0.5056], ["Si", 0.6002, 0.2981, 0.3663], ["Si", 0.3607, 0.6895, 0.8141], ["Ba", 0.9954, 0.8253, 0.4034], ["O", 0.0863, 0.9389, 0.5944], ["Si", 0.9394, 0.6662, 0.8309], ["O", 0.5217, 0.3865, 0.6852], ["O", 0.0779, 0.6607, 0.8423], ["Si", 0.758, 0.2048, 0.6765], ["O", 0.2383, 0.0787, 0.4288], ["Si", 0.6643, 0.4328, 0.8222], ["N", 0.5253, 0.0558, 0.4942], ["O", 0.9766, 0.2663, 0.7834], ["Si", 0.568, 0.2987, 0.7191], ["O", 0.2523, 0.7817, 0.6058], ["N", 0.4695, 0.5792, 0.379], ["N", 0.6401, 0.4506, 0.3975], ["Si", 0.4409, 0.677, 0.3383], ["O", 0.5855, 0.9469, 0.8731], ["N", 0.8642, 0.6913, 0.8827], ["Si", 0.1585, 0.9877, 0.5401], ["O", 0.4063, 0.4078, 0.5373], ["O", 0.0312, 0.9951, 0.217], ["Si", 0.1955, 0.7257, 0.6614], ["O", 0.5062, 0.7442, 0.69], ["O", 0.4638, 0.1424, 0.7172], ["Si", 0.3165, 0.8453, 0.3696], ["O", 0.1781, 0.713, 0.3509], ["Si", 0.3547, 0.132, 0.3147], ["N", 0.3225, 0.8965, 0.4283], ["Si", 0.9443, 0.0806, 0.3439], ["N", 0.8261, 0.5144, 0.8083], ["Si", 0.3105, 0.4397, 0.5748], ["O", 0.3688, 0.5713, 0.4695], ["O", 0.3245, 0.1772, 0.8302], ["Ba", 0.521, 0.9525, 0.7378], ["Si", 0.9287, 0.8786, 0.5707], ["N", 0.0134, 0.4562, 0.3209], ["Ba", 0.3911, 0.0698, 0.6287], ["N", 0.3286, 0.9914, 0.347], ["Si", 0.7857, 0.4409, 0.4178], ["N", 0.5273, 0.2494, 0.3101], ["N", 0.2451, 0.3298, 0.4261], ["O", 0.7636, 0.7799, 0.2517], ["Ba", 0.9549, 0.6424, 0.2744], ["O", 0.5266, 0.768, 0.8049], ["N", 0.4108, 0.0464, 0.8963], ["O", 0.5281, 0.287, 0.5823], ["O", 0.3009, 0.46, 0.2312], ["O", 0.0345, 0.6453, 0.6674], ["Ba", 0.2203, 0.0109, 0.7523], ["O", 0.0421, 0.8836, 0.3052], ["Si", 0.09, 0.0119, 0.2699], ["Si", 0.447, 0.1659, 0.8506], ["O", 0.2539, 0.2185, 0.7033], ["Si", 0.4565, 0.9576, 0.8587], ["N", 0.3437, 0.7686, 0.5144], ["N", 0.7689, 0.3406, 0.369], ["O", 0.6303, 0.0835, 0.6492], ["O", 0.2789, 0.8607, 0.6928], ["O", 0.273, 0.1447, 0.5456], ["O", 0.5869, 0.7769, 0.5076], ["Si", 0.6326, 0.5934, 0.3855], ["N", 0.9947, 0.8009, 0.7921], ["Ba", 0.5613, 0.5126, 0.2453], ["N", 0.2328, 0.8997, 0.5233], ["Ba", 0.0645, 0.4342, 0.4844], ["N", 0.3674, 0.4862, 0.7233], ["Si", 0.6605, 0.8772, 0.8392], ["O", 0.7161, 0.3157, 0.702], ["N", 0.6625, 0.7831, 0.8913], ["Si", 0.7246, 0.6963, 0.8624], ["Si", 0.3269, 0.4917, 0.4174], ["O", 0.2143, 0.5366, 0.3982], ["H", 0.4799, 0.1099, 0.2201], ["H", 0.218, 0.3889, 0.2178], ["H", 0.2753, 0.4958, 0.259], ["H", 0.6212, 0.1946, 0.1902], ["H", 0.5914, 0.7552, 0.9169], ["H", 0.0755, 0.5963, 0.8651], ["H", 0.9273, 0.7755, 0.9017], ["H", 0.3249, 0.0066, 0.9158]]}, "definitions": "The barrier for holes is the channel's valence edge less the insulator's, and that for electrons is the insulator's conduction edge less the channel's. By our own rule, the glass's valence edge passes over one filled level for every 20 anions, which in oxides usually puts it 0.2 to 0.7 eV under the highest, and with nitrogen can put it further. Its conduction edge passes over up to as many empty levels that are spread over fewer than ten atoms.", "run_times": ["r²SCAN and HSE06 on the channel in our DFT code, 2 runs (3 to 12 atoms): 10 to 58 s each on 16 vCPUs (AMD EPYC).", "melt, quench and vibrations of the glass with PET-MAD, 6 runs (114 atoms): 2,363 to 2,524 s each on 4 vCPUs (AMD EPYC).", "r²SCAN relaxation of the glass in our DFT code, 6 runs (114 atoms): 222 to 1,171 s each on 16 vCPUs (AMD EPYC, Intel Xeon).", "levels of the glass in our DFT code, once with HSE06 and twice with dielectric-dependent PBE0, 6 runs (114 atoms): 201 to 452 s each on 16 vCPUs (AMD EPYC).", "melt and quench of the film with PET-MAD, 16 runs (143 atoms): 2,017 to 3,082 s each on 4 vCPUs (AMD EPYC).", "relaxation of the sheet on the film with PET-MAD and D3, 16 runs (179 atoms): 481 to 896 s each on 4 vCPUs (AMD EPYC).", "r²SCAN+rVV10 relaxation of the stack in our DFT code, 16 runs (179 atoms): 82 to 290 s each on 16 vCPUs (AMD EPYC, Intel Xeon)."]}